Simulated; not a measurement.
{"material": "MoIr on ZnO(000-1)", "family": "contacts to zinc oxide and gallium oxide", "design": {"semiconductor": "ZnO", "face": "(000-1)", "contact": "MoIr"}, "name": "MoIr on ZnO(000-1)", "semiconductor": "ZnO", "semiconductor_face": "(000-1)", "contact": "MoIr", "contact_structure": "relaxed from COD 1523679", "contact_space_group": "Pmma", "spin": "none, so any magnetic order is left out", "terminating_element": null, "segregated_element": null, "method": "Periodic cells of alternating semiconductor and contact, each with two interfaces and its own orientation of the contact, which takes the strain. The learned potential PET-MAD chose each cell's endings and arrangement. Our DFT code then relaxed all but the semiconductor's middle in r²SCAN (PAW, 480 eV). A barrier joins r²SCAN's Fermi level to the bulk's HSE06 band edges through the electrostatic potential in that middle, with spin–orbit coupling in the valence edge. It is the named face's, and the interface energy is the mean of that face's and the opposite one's. The interface energy is against the bulk semiconductor and the strained contact, whose strain energy is the learned potential's, at the chemical potentials given, which are in the middle of any range that is left free, and against the pure element for any added atoms. That with no reservoir has each cell at the potentials that favour it least, of those that the two crystals allow. A relaxation has settled once its forces are under 0.12 eV/Å and the next step promises under 0.03 eV, or once they are under 0.35 eV/Å and two steps have gained under 0.03 eV.", "check_against_measurements": {"summary": "This method failed its comparison with measurements on such contacts. Against published electron barriers of 28 contacts on ZnO and β-Ga₂O₃, it was 0.57 eV off (root mean square), and 0.28 eV too low on average. The difference between two contacts was 0.75 eV off, which is worse than the 0.25 eV of predicting none, as it makes barriers vary with the metal far more than measured ones do. Compounds and interface energies are unchecked. That comparison came before the search was made to favour stoichiometric faces, and a rerun of most of its cases was still worse than predicting none. The calculated gaps of ZnO and β-Ga₂O₃ are only 2.50 and 4.19 eV, against a measured 3.35 (as quoted in Allen's thesis, University of Canterbury, 2008) and 4.88 (as quoted by Mock et al., Physical Review B 96, 245205, 2017), so hole barriers are probably too low. So these values are this method's, and aren't known to be a real contact's.", "properties": {}}, "notes": ["on this polar face the barrier is rough, as the potential's slope in the semiconductor's middle is followed in a straight line to the face", "every interface is clean and at 0 K; the search lets the outer 3 to 4 Å of each crystal mix, which for a reactive metal can take up most or all of the contact, as that may be only 11 Å thick", "the search is short and can miss the lowest arrangement, and the barriers have no image lowering or band bending", "the k-mesh is shifted to leave out the zone's centre, so states at a band's very edge aren't sampled; a negative barrier means that the Fermi level lies in the band, and its size is rough", "VASP supplied the band edges' small steps from the k-mesh to the true extrema, and the spin–orbit shift", "in choosing the cells, any more or less O than a stoichiometric face has was priced at whichever end of the semiconductor's range of chemical potentials favours it least", "the search could add or remove outer atoms, so the element that meets the contact needn't be the one that usually ends this face"], "caution": "Some of these results are doubtful; see the notes after them.", "electron_barrier_eV": 0.28, "hole_barrier_eV": 2.22, "hse06_band_gap_eV": 2.5, "interface_energy_J_per_m2": 1.81, "interface_energy_with_no_reservoir_J_per_m2": 2.33, "values_are": "means over the cells", "cells_without_a_result": 0, "barrier_standard_error_eV": 0.43, "barrier_standard_error_is": "from these cells' scatter", "chemical_potentials_against_the_elements_eV": {"Zn": -1.64, "O": -1.64, "Mo": -0.34, "Ir": -0.34}, "cells": [{"contact_face": "(100)", "contact_strains_percent": [1.7, 0.8], "area_angstrom2": 27.3, "formula": "Ir14Mo14O26Zn24", "electron_barrier_eV": -0.14, "hole_barrier_eV": 2.64, "interface_energy_J_per_m2": 1.14, "rough_electron_barrier_at_the_opposite_face_eV": 0.27, "k_mesh": [6, 6, 1], "largest_force_eV_per_angstrom": 0.108, "relaxation_settled": true, "thickest_mixed_layer_angstrom": 0.0, "contact_atoms": 28, "contact_atoms_over_3.6_angstrom_from_the_semiconductors": 18, "structure_from_the_learned_potential": {"lattice_angstrom": [[4.858, 2.805, 0.0], [-4.858, 2.805, 0.0], [1.476, -0.269, 37.098]], "species": ["Mo", "Mo", "Ir", "Ir", "Ir", "Mo", "Mo", "Ir", "O", "O", "Zn", "Zn", "Zn", "O", "O", "O", "Zn", "Zn", "Zn", "O", "O", "O", "Zn", "Zn", "Zn", "O", "O", "O", "Zn", "Zn", "Zn", "O", "O", "O", "Zn", "Zn", "Zn", "O", "O", "O", "Zn", "Zn", "Zn", "O", "O", "O", "Zn", "Zn", "Zn", "O", "O", "O", "Zn", "Zn", "Zn", "O", "O", "O", "Mo", "Mo", "Ir", "Ir", "Ir", "Mo", "Ir", "Mo", "Mo", "Mo", "Ir", "Ir", "Mo", "Mo", "Ir", "Ir", "Mo", "Mo", "Ir", "Ir"], "cartesian_positions_angstrom": [[2.513, 1.632, -13.262], [0.103, 0.241, -13.261], [-2.347, 1.663, -13.222], [0.091, 3.049, -13.221], [3.434, 2.864, -11.076], [0.887, 4.455, -11.093], [-1.537, 3.055, -11.085], [1.012, 1.466, -10.995], [-2.293, 1.548, -9.897], [0.101, 3.012, -9.88], [-1.64, 0.956, -8.045], [1.639, 0.952, -8.386], [0.006, 3.718, -7.967], [4.876, 2.831, -7.581], [1.639, 2.758, -7.484], [-1.67, 2.847, -7.484], [-1.64, 2.819, -5.506], [0.011, 0.016, -5.555], [1.628, 2.788, -5.506], [1.606, 0.933, -4.895], [-1.61, 0.938, -4.924], [0.003, 3.754, -4.933], [1.619, 0.935, -2.929], [-1.619, 0.935, -2.929], [0.0, 3.74, -2.929], [-1.619, 2.805, -2.296], [0.0, 0.0, -2.296], [1.619, 2.805, -2.296], [-1.619, 2.805, -0.316], [0.0, 0.0, -0.316], [1.619, 2.805, -0.316], [1.619, 0.935, 0.316], [-1.619, 0.935, 0.316], [0.0, 3.74, 0.316], [1.619, 0.935, 2.296], [-1.619, 0.935, 2.296], [0.0, 3.74, 2.296], [-1.619, 2.805, 2.929], [0.0, 0.0, 2.929], [1.619, 2.805, 2.929], [-1.622, 2.802, 4.902], [0.0, -0.003, 4.882], [1.619, 2.799, 4.902], [1.61, 0.927, 5.552], [-1.612, 0.928, 5.543], [-0.0, 3.746, 5.542], [3.274, 3.716, 7.499], [0.001, 3.774, 7.498], [-3.274, 3.712, 7.511], [1.621, 2.803, 8.087], [-1.614, 2.799, 8.093], [-0.007, 5.601, 8.297], [1.63, 2.788, 10.018], [-1.61, 2.81, 10.026], [0.005, 5.593, 10.282], [-3.147, 3.781, 10.709], [0.02, 3.596, 10.797], [-1.734, 1.002, 10.796], [2.558, 4.092, 12.833], [-0.024, 2.914, 12.854], [-2.568, 4.098, 12.858], [0.002, 5.516, 12.983], [1.56, 2.816, 14.973], [-0.916, 4.147, 14.983], [-0.876, 1.428, 15.008], [-3.256, 2.779, 15.037], [2.398, 4.154, 17.252], [-0.027, 2.766, 17.257], [-2.459, 4.145, 17.236], [-0.028, 5.543, 17.224], [-0.863, 4.186, 19.433], [-3.296, 2.782, 19.432], [1.556, 2.806, 19.441], [-0.87, 1.402, 19.44], [2.398, 4.153, 21.643], [-0.03, 2.751, 21.646], [-2.457, 4.142, 21.64], [-0.027, 5.542, 21.648]]}, "structure_relaxed_in_r2scan": {"lattice_angstrom": [[4.858, 2.805, 0.0], [-4.858, 2.805, 0.0], [1.461, -0.232, 37.085]], "species": ["Mo", "Mo", "Ir", "Ir", "Ir", "Mo", "Mo", "Ir", "O", "O", "Zn", "Zn", "Zn", "O", "O", "O", "Zn", "Zn", "Zn", "O", "O", "O", "Zn", "Zn", "Zn", "O", "O", "O", "Zn", "Zn", "Zn", "O", "O", "O", "Zn", "Zn", "Zn", "O", "O", "O", "Zn", "Zn", "Zn", "O", "O", "O", "Zn", "Zn", "Zn", "O", "O", "O", "Zn", "Zn", "Zn", "O", "O", "O", "Mo", "Mo", "Ir", "Ir", "Ir", "Mo", "Ir", "Mo", "Mo", "Mo", "Ir", "Ir", "Mo", "Mo", "Ir", "Ir", "Mo", "Mo", "Ir", "Ir"], "cartesian_positions_angstrom": [[2.507, 1.606, -13.266], [0.168, 0.261, -13.261], [-2.316, 1.639, -13.233], [0.129, 3.016, -13.249], [3.472, 2.854, -11.13], [0.934, 4.44, -11.115], [-1.5, 3.033, -11.108], [1.051, 1.455, -11.005], [-2.25, 1.528, -9.92], [0.11, 3.051, -9.88], [-1.654, 0.961, -8.053], [1.606, 0.963, -8.42], [-0.009, 3.716, -7.965], [4.858, 2.829, -7.574], [1.626, 2.756, -7.477], [-1.699, 2.854, -7.489], [-1.654, 2.823, -5.521], [0.003, 0.019, -5.571], [1.619, 2.788, -5.513], [1.594, 0.933, -4.882], [-1.618, 0.941, -4.913], [-0.01, 3.754, -4.921], [1.619, 0.935, -2.929], [-1.619, 0.935, -2.929], [0.0, 3.74, -2.929], [-1.619, 2.805, -2.296], [0.0, 0.0, -2.296], [1.619, 2.805, -2.296], [-1.619, 2.805, -0.316], [0.0, 0.0, -0.316], [1.619, 2.805, -0.316], [1.619, 0.935, 0.316], [-1.619, 0.935, 0.316], [0.0, 3.74, 0.316], [1.619, 0.935, 2.296], [-1.619, 0.935, 2.296], [0.0, 3.74, 2.296], [-1.619, 2.805, 2.929], [0.0, 0.0, 2.929], [1.619, 2.805, 2.929], [-1.625, 2.802, 4.908], [-0.0, -0.003, 4.891], [1.617, 2.797, 4.909], [1.609, 0.926, 5.55], [-1.615, 0.927, 5.535], [-0.003, 3.743, 5.535], [3.258, 3.718, 7.503], [-0.006, 3.761, 7.503], [-3.274, 3.714, 7.527], [1.614, 2.802, 8.093], [-1.62, 2.795, 8.096], [-0.019, 5.595, 8.259], [1.619, 2.781, 10.047], [-1.629, 2.802, 10.05], [-0.026, 5.586, 10.257], [-3.198, 3.754, 10.677], [0.004, 3.614, 10.789], [-1.727, 0.985, 10.79], [2.538, 4.092, 12.876], [-0.038, 2.909, 12.853], [-2.556, 4.131, 12.873], [-0.004, 5.565, 12.979], [1.558, 2.832, 14.999], [-0.871, 4.178, 14.979], [-0.871, 1.449, 15.011], [-3.24, 2.769, 15.001], [2.416, 4.17, 17.26], [-0.014, 2.778, 17.246], [-2.434, 4.143, 17.198], [-0.003, 5.552, 17.196], [-0.83, 4.199, 19.4], [-3.278, 2.778, 19.38], [1.577, 2.802, 19.431], [-0.852, 1.405, 19.435], [2.414, 4.158, 21.629], [-0.006, 2.767, 21.62], [-2.42, 4.116, 21.602], [0.009, 5.527, 21.619]]}}, {"contact_face": "(101)", "contact_strains_percent": [1.7, -1.1], "area_angstrom2": 36.3, "formula": "Ir16Mo17O36Zn36", "electron_barrier_eV": 0.71, "hole_barrier_eV": 1.79, "interface_energy_J_per_m2": 2.48, "rough_electron_barrier_at_the_opposite_face_eV": -0.59, "k_mesh": [6, 4, 1], "largest_force_eV_per_angstrom": 0.105, "relaxation_settled": true, "thickest_mixed_layer_angstrom": 0.0, "contact_atoms": 33, "contact_atoms_over_3.6_angstrom_from_the_semiconductors": 18, "structure_from_the_learned_potential": {"lattice_angstrom": [[4.858, 2.805, 0.0], [-3.239, 5.61, 0.0], [-1.007, 2.733, 37.302]], "species": ["Mo", "Mo", "Mo", "Mo", "Ir", "Ir", "Ir", "Ir", "Mo", "Mo", "Zn", "Zn", "O", "O", "O", "O", "Zn", "Zn", "Zn", "Zn", "O", "O", "O", "O", "Zn", "Zn", "Zn", "Zn", "Zn", "Zn", "O", "O", "O", "O", "Zn", "Zn", "Zn", "Zn", "O", "O", "O", "O", "Zn", "Zn", "Zn", "Zn", "O", "O", "O", "O", "Zn", "Zn", "Zn", "Zn", "O", "O", "O", "O", "Zn", "Zn", "Zn", "Zn", "O", "O", "O", "O", "Zn", "Zn", "Zn", "Zn", "O", "O", "O", "O", "Zn", "Zn", "Zn", "O", "O", "O", "O", "Zn", "Mo", "Mo", "Mo", "Ir", "Ir", "Ir", "Ir", "Mo", "Mo", "Mo", "Mo", "Ir", "Ir", "Ir", "Ir", "Mo", "Mo", "Mo", "Mo", "Ir", "Ir", "Ir", "Ir"], "cartesian_positions_angstrom": [[-1.734, 5.382, -15.21], [0.717, 6.794, -15.212], [-0.364, 3.059, -14.686], [2.07, 4.464, -14.68], [1.828, 2.055, -13.491], [4.244, 3.473, -13.5], [-0.008, 5.209, -13.113], [2.431, 6.61, -13.032], [-0.284, 2.807, -11.933], [2.082, 4.213, -11.918], [-2.018, 5.98, -11.706], [0.409, 7.359, -11.72], [3.303, 4.861, -10.329], [0.856, 3.484, -10.328], [-1.678, 5.685, -9.739], [0.672, 7.335, -9.724], [-2.369, 3.918, -10.372], [1.993, 1.996, -9.796], [-1.632, 6.24, -7.78], [1.436, 6.708, -7.963], [3.204, 5.778, -7.651], [1.707, 2.737, -7.745], [0.077, 5.473, -7.374], [4.692, 2.949, -7.32], [0.07, 3.762, -8.32], [3.341, 3.92, -8.37], [-1.616, 2.835, -5.62], [0.044, 5.549, -5.39], [-0.06, 0.055, -5.356], [1.645, 2.803, -5.648], [1.646, 6.566, -4.918], [1.649, 0.951, -4.949], [3.158, 3.805, -4.923], [0.025, 3.662, -4.935], [1.619, 6.545, -2.929], [1.619, 0.935, -2.929], [3.239, 3.74, -2.929], [0.0, 3.74, -2.929], [-1.619, 2.805, -2.296], [0.0, 5.61, -2.296], [0.0, 0.0, -2.296], [1.619, 2.805, -2.296], [-1.619, 2.805, -0.316], [0.0, 5.61, -0.316], [0.0, 0.0, -0.316], [1.619, 2.805, -0.316], [1.619, 6.545, 0.316], [1.619, 0.935, 0.316], [3.239, 3.74, 0.316], [0.0, 3.74, 0.316], [1.619, 6.545, 2.296], [1.619, 0.935, 2.296], [3.239, 3.74, 2.296], [0.0, 3.74, 2.296], [-1.619, 2.805, 2.929], [0.0, 5.61, 2.929], [0.0, 0.0, 2.929], [1.619, 2.805, 2.929], [-1.631, 2.802, 4.902], [0.004, 5.619, 4.919], [0.009, -0.014, 4.904], [1.613, 2.792, 4.9], [1.63, 6.546, 5.563], [1.608, 0.936, 5.54], [3.239, 3.73, 5.53], [-0.004, 3.73, 5.502], [3.254, 3.715, 7.476], [-0.013, 3.802, 7.467], [-1.582, 6.507, 7.526], [1.575, 6.508, 7.565], [-0.012, 5.596, 8.084], [1.603, 2.814, 8.118], [-1.591, 2.776, 8.149], [-3.241, 5.609, 8.201], [1.523, 2.902, 9.998], [-1.474, 2.799, 10.037], [-3.21, 5.629, 10.116], [1.755, 6.536, 10.716], [3.161, 3.699, 10.817], [1.168, 1.274, 11.053], [-0.048, 3.561, 11.134], [-0.746, 4.803, 12.471], [1.652, 6.194, 12.53], [0.694, 2.228, 12.73], [2.984, 3.672, 12.792], [-2.832, 5.47, 13.903], [-0.379, 6.886, 13.914], [-1.416, 3.044, 14.372], [1.005, 4.447, 14.418], [0.791, 2.024, 15.602], [3.24, 3.425, 15.627], [1.33, 6.705, 16.11], [-1.11, 5.322, 16.078], [-1.308, 2.874, 17.198], [1.111, 4.271, 17.202], [0.044, 0.519, 17.72], [2.474, 1.92, 17.719], [1.462, 6.473, 18.842], [-0.964, 5.072, 18.842], [2.806, 4.153, 19.356], [0.379, 2.748, 19.363], [0.176, 0.292, 20.48], [2.606, 1.695, 20.483], [-1.707, 3.547, 20.988], [0.725, 4.948, 21.001]]}, "structure_relaxed_in_r2scan": {"lattice_angstrom": [[4.858, 2.805, 0.0], [-3.239, 5.61, 0.0], [-0.967, 2.763, 37.274]], "species": ["Mo", "Mo", "Mo", "Mo", "Ir", "Ir", "Ir", "Ir", "Mo", "Mo", "Zn", "Zn", "O", "O", "O", "O", "Zn", "Zn", "Zn", "Zn", "O", "O", "O", "O", "Zn", "Zn", "Zn", "Zn", "Zn", "Zn", "O", "O", "O", "O", "Zn", "Zn", "Zn", "Zn", "O", "O", "O", "O", "Zn", "Zn", "Zn", "Zn", "O", "O", "O", "O", "Zn", "Zn", "Zn", "Zn", "O", "O", "O", "O", "Zn", "Zn", "Zn", "Zn", "O", "O", "O", "O", "Zn", "Zn", "Zn", "Zn", "O", "O", "O", "O", "Zn", "Zn", "Zn", "O", "O", "O", "O", "Zn", "Mo", "Mo", "Mo", "Ir", "Ir", "Ir", "Ir", "Mo", "Mo", "Mo", "Mo", "Ir", "Ir", "Ir", "Ir", "Mo", "Mo", "Mo", "Mo", "Ir", "Ir", "Ir", "Ir"], "cartesian_positions_angstrom": [[-1.761, 5.366, -15.219], [0.672, 6.767, -15.215], [-0.384, 3.025, -14.687], [2.056, 4.422, -14.691], [1.802, 2.045, -13.496], [4.219, 3.463, -13.504], [-0.009, 5.174, -13.141], [2.425, 6.57, -13.075], [-0.308, 2.76, -11.93], [2.097, 4.19, -11.92], [-2.023, 5.936, -11.726], [0.397, 7.321, -11.733], [3.277, 4.823, -10.291], [0.826, 3.446, -10.306], [-1.672, 5.616, -9.708], [0.649, 7.375, -9.682], [-2.409, 3.887, -10.399], [1.96, 1.936, -9.857], [-1.62, 6.22, -7.783], [1.432, 6.711, -7.955], [3.203, 5.776, -7.647], [1.699, 2.713, -7.728], [0.092, 5.445, -7.361], [4.69, 2.961, -7.309], [0.071, 3.757, -8.375], [3.343, 3.897, -8.424], [-1.611, 2.833, -5.651], [0.05, 5.537, -5.395], [-0.064, 0.064, -5.363], [1.646, 2.804, -5.685], [1.649, 6.568, -4.904], [1.656, 0.949, -4.931], [3.15, 3.807, -4.905], [0.025, 3.65, -4.916], [1.619, 6.545, -2.929], [1.619, 0.935, -2.929], [3.239, 3.74, -2.929], [0.0, 3.74, -2.929], [-1.619, 2.805, -2.296], [0.0, 5.61, -2.296], [0.0, 0.0, -2.296], [1.619, 2.805, -2.296], [-1.619, 2.805, -0.316], [0.0, 5.61, -0.316], [0.0, 0.0, -0.316], [1.619, 2.805, -0.316], [1.619, 6.545, 0.316], [1.619, 0.935, 0.316], [3.239, 3.74, 0.316], [0.0, 3.74, 0.316], [1.619, 6.545, 2.296], [1.619, 0.935, 2.296], [3.239, 3.74, 2.296], [0.0, 3.74, 2.296], [-1.619, 2.805, 2.929], [0.0, 5.61, 2.929], [0.0, 0.0, 2.929], [1.619, 2.805, 2.929], [-1.628, 2.804, 4.91], [0.004, 5.625, 4.931], [0.011, -0.01, 4.909], [1.618, 2.796, 4.906], [1.633, 6.551, 5.556], [1.608, 0.94, 5.538], [3.243, 3.731, 5.528], [0.001, 3.733, 5.489], [3.256, 3.714, 7.485], [-0.005, 3.804, 7.464], [-1.59, 6.516, 7.538], [1.582, 6.517, 7.57], [-0.01, 5.603, 8.059], [1.606, 2.819, 8.12], [-1.587, 2.782, 8.121], [-3.24, 5.612, 8.21], [1.504, 2.898, 10.014], [-1.466, 2.797, 10.02], [-3.205, 5.613, 10.142], [1.791, 6.531, 10.714], [3.144, 3.719, 10.8], [1.153, 1.275, 11.061], [-0.051, 3.557, 11.12], [-0.758, 4.865, 12.41], [1.66, 6.187, 12.543], [0.63, 2.23, 12.75], [3.084, 3.689, 12.776], [-2.792, 5.468, 13.946], [-0.376, 6.886, 13.939], [-1.397, 3.095, 14.358], [0.993, 4.458, 14.375], [0.801, 2.048, 15.586], [3.212, 3.474, 15.596], [1.328, 6.72, 16.093], [-1.101, 5.334, 16.095], [-1.296, 2.885, 17.175], [1.122, 4.279, 17.185], [0.062, 0.536, 17.684], [2.481, 1.937, 17.678], [1.472, 6.48, 18.817], [-0.961, 5.08, 18.833], [2.806, 4.179, 19.324], [0.388, 2.774, 19.338], [0.178, 0.314, 20.471], [2.61, 1.719, 20.481], [-1.7, 3.576, 20.961], [0.725, 4.976, 20.95]]}}], "notes_on_the_results": {"notes": ["at electron barriers under 0.37 eV the Fermi level is inside r²SCAN's own conduction band, whose electrons may hold the barrier up", "the search could add or remove atoms at the chemical potentials given, as if from a reservoir, and the interface energy includes what that gained; had the two crystals been their only source, with pure elements left over, the same cells would give 2.33 J/m², or less if those elements reacted in turn"]}, "run_times": ["structure search with the learned potential PET-MAD, 2 runs (78 to 105 atoms): 275 to 549 s each on 16 vCPUs (AMD EPYC, Intel Xeon).", "r²SCAN relaxation in our DFT code, 2 runs (78 to 105 atoms): 236 to 337 s each on 16 vCPUs (Intel Xeon).", "r²SCAN single point in our DFT code (78 atoms): 195 s on 16 vCPUs (AMD EPYC).", "r²SCAN single point in our DFT code (105 atoms): 129 s on 16 vCPUs (AMD EPYC)."]}